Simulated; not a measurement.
{"formula": "Sc3Ga3Si", "space_group": "Imm2", "property": "magnetic ground state among collinear orders", "method": {"name": "r²SCAN", "program": "dft", "known_error": "On metals with no moment on V to Ni or in an f shell in our tests, it told rightly whether a magnet has a net moment or is an antiferromagnet in 4 of 7, gave moments to 7 of 18 that have no magnetic order, and made weak magnets' moments several times too large. Its competing phases and elements may have used any of our builds. Put on one zero, their energies agreed within 0.13 meV per atom in nine of ten, but about one magnetic run in fifty ended in another state."}, "notes": ["The moments are spins alone, and a site's is that within a sphere whose radius is about 0.4 of its atom's shortest bond.", "A label such as Sc1 counts that element's sites, in the structure's order.", "The polarisation is averaged over about 0.1 eV."], "caution": "Some of these results are doubtful; see the notes after them.", "values": {"magnetic_order": "ferromagnetic", "kind_of_order_is_decided_in_this_method": false, "net_moment_μB_per_formula_unit": 0.53, "magnetisation_T": 0.047, "site_moments_μB": {"Sc1": 0.12, "Sc2": 0.13}, "spin_polarisation_at_fermi_level_percent": 2, "list_of_orders": [{"order": "parallel spins", "energy_meV_per_magnetic_atom": 0}, {"order": "no moments", "energy_meV_per_magnetic_atom": 7.9}]}, "structure": {"cell": {"a": 3.913, "b": 3.91, "c": 17.302}, "sites": [["Sc", "2a", 0, 0, 0], ["Sc", "2a", 0, 0, 0.3716], ["Sc", "2b", 0, 0.5, 0.1806], ["Ga", "2a", 0, 0, 0.535], ["Ga", "2a", 0, 0, 0.8351], ["Ga", "2b", 0, 0.5, 0.7517], ["Si", "2b", 0, 0.5, 0.6172]], "relaxed_in": "r²SCAN", "starting_structure": "a calculated one from the Alexandria database"}, "ground_state": {"method": "r²SCAN", "program": "dft", "energy_above_hull_meV_per_atom": 70}, "notes_on_the_results": {"notes": ["By their coarse meshes of k-points, the list's energies can be several meV off.", "The magnetic order is undecided, since the lowest states are too close to rank with confidence. One of them has no moments, and the values are for another. DFT often gives a metal weak moments that the real one lacks, so this one's may not be real.", "No state is clearly lower than this one, of those found from seven collinear starts. The list's distances and energies, per magnetic atom, are from rougher runs with fewer k-points, on the structure relaxed from parallel spins. With the two compared states relaxed and with the full k-points, the best other state lies 3.7 meV per magnetic atom higher. One rougher run, whose opposed spins are slight within the atomic spheres, ended 1.4 meV per magnetic atom below parallel spins, and isn't counted among the other states. The atoms that count as magnetic here are 2/3 of the Sc."]}}